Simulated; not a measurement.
{"formula": "Rb4AgAuBi2", "space_group": "C2/m", "property": "band gap", "method": {"name": "HSE06, without phonons or spin–orbit coupling, but for the values that name the coupling", "program": "dft", "known_error": "In our tests on 56 compounds of Tl, Pb or Bi, HSE06 without spin–orbit coupling missed the measured gap by 0.5 eV on average, and was usually too wide."}, "notes": ["The change that spin–orbit coupling makes to the gap is from HSE06 made self-consistent with it.", "In our tests on 16 gaps under 4 eV, HSE06 with the coupling was 0.2 eV narrower than measured on average, and it can be 1 eV narrower in an ionic crystal.", "Coordinates of k are in the reciprocal axes of the conventional cell."], "structure": {"cell": {"a": 8.236, "b": 11.052, "c": 6.693, "beta": 90.45}, "sites": [["Rb", "8j", 0.1674, 0.3308, 0.7452], ["Ag", "2a", 0, 0, 0], ["Au", "2c", 0, 0, 0.5], ["Bi", "4i", 0.2659, 0, 0.7514]], "relaxed_in": "r²SCAN+rVV10", "starting_structure": "a calculated one from the Open Quantum Materials Database"}, "values": {"band_gap_eV": 1.45, "gap_type": "indirect", "valence_top_at": "zone-boundary point k = (0, 1, 0)", "conduction_bottom_at": "Γ", "least_direct_gap_eV": 1.49, "least_direct_gap_at": "Γ", "band_gap_with_spin_orbit_eV": 1.1, "least_direct_gap_with_spin_orbit_eV": 1.43}, "ground_state": {"method": "r²SCAN+rVV10", "program": "dft", "energy_above_hull_meV_per_atom": 0, "band_gap_eV": 1.24, "band_gap_with_spin_orbit_eV": 0.96, "magnetic_order": "none"}, "run_times": {"this_property": ["HSE06 single point with band energies, 2 runs (8 atoms): 9 s (16 k-points, bands at 1 k-point) and 13 s (60 k-points, bands at 4 k-points) on 16 vCPUs (AMD EPYC).", "HSE06+SOC single point with band energies (8 atoms, 16 k-points, bands at 1 k-point): 80 s on 16 vCPUs (Intel Xeon).", "Together these used 27 vCPU-minutes."]}}